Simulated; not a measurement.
{"formula": "KLiRuBr6", "space_group": "P312", "property": "effective masses", "method": {"name": "r²SCAN+rVV10 without spin–orbit coupling or phonons, as the bare bands' conductivity masses, averaged over each edge's carriers at 300 K", "program": "The DFT code and BoltzTraP2 26.3.1"}, "notes": ["A carrier's mass is the harmonic mean over directions.", "The distance to the next band is the least at one k-point, among the states within 0.1 eV of the edge.", "The masses are averaged over magnetic domains.", "The moments are held in their order, which a real crystal may have lost at 300 K. Another order, even of nearly the same energy, can halve or double a heavy mass.", "The remaining notes are on the crystal's structure and ground state.", "Without a U, the gap in r²SCAN+rVV10 of a compound with moments on an open d shell can be several times too narrow.", "r²SCAN+rVV10 can choose the wrong magnetic order, or give one to a crystal that really has none."], "caution": "Some of these results are doubtful; see the notes after them.", "structure": {"cell": {"a": 6.706, "c": 7.002}, "sites": [["K", "1a", 0, 0, 0], ["Li", "1d", "1/3", "2/3", 0.5], ["Ru", "1f", "2/3", "1/3", 0.5], ["Br", "6l", 0.3775, 0.0196, 0.707]], "relaxed_in": "r²SCAN+rVV10", "starting_structure": "a calculated one from the Alexandria database"}, "values": {"electron_mass_mₑ": 10, "electron_masses_by_direction_mₑ": {"in the ab plane": 9.9, "along c": 11}, "electron_density_of_states_mass_mₑ": 9.7, "effective_density_of_conduction_states_at_300_K_per_cm3": 7.6e+20, "distance_to_the_next_conduction_band_of_its_spin_eV": 0.0, "hole_mass_mₑ": 4.7, "hole_masses_by_direction_mₑ": {"in the ab plane": 4.5, "along c": 5.2}, "hole_density_of_states_mass_mₑ": 5.3, "effective_density_of_valence_states_at_300_K_per_cm3": 3.1e+20, "distance_to_the_next_valence_band_of_its_spin_eV": 0.43}, "ground_state": {"method": "r²SCAN+rVV10", "program": "dft", "energy_above_hull_meV_per_atom": 51, "magnetic_order": "antiferromagnetic"}, "notes_on_the_results": {"notes": ["Two bands of one spin meet at the conduction bottom, to within 5 meV.", "The gap of these bands, 0.36 eV, is well under HSE06's, 1.57, so their edges may be other states than the real ones, or have other shapes.", "The magnetic cell is twice as large as the crystal's primitive cell. That folds the bands, so the next band can be the same one, brought from another wavevector.", "The remaining notes are on the crystal's structure and ground state.", "In its magnetic order, a distortion strains the crystal by up to 1.3% and shifts atoms by up to 0.08 Å, which is averaged out in the structure that is given.", "The ground state leaves out spin–orbit coupling, which is strong on Ru, and can change or remove the moments, and with them the order and any gap."], "on_the_method": {"known_error": "We have no test on magnets or on bands as narrow as its electrons' and holes', whose masses depend strongly on the functional, and whose real carriers often hop as small polarons."}}, "run_times": {"this_property": ["r²SCAN+rVV10 single point with band energies, 4 runs (18 atoms, 96 k-points, spin-polarised): from 39 s (bands at 32 k-points) to 3.8 min (bands at 320 k-points) on 16 vCPUs (Intel Xeon), summing to 8.5 min.", "BoltzTraP2, band interpolation and Boltzmann transport (18 atoms, 8 bands, 166 irreducible k-points): 2 s on 4 vCPUs (Intel Xeon).", "Together these used 2.3 vCPU-hours."]}}